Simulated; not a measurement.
{"formula": "FeSO4·H2O", "space_group": "C2/c", "property": "orbital make-up of the electronic states", "method": {"name": "r²SCAN+U (U = 2.5 eV on Fe), with Löwdin's projections of the states", "program": "our DFT code", "known_error": "In our tests on eleven compounds of Cr to Ni, VASP's U, which acts on other orbitals than our DFT code's, gave the d states 1 to 9 points more of the valence edge, in one made the lowest empty state another band's, and moved the d states' centre up by up to 0.4 eV and the anion's p down by up to 0.6 in the five where those were compared, while another choice of orbitals often changes a share by 10 to 60% of itself."}, "notes": ["Our DFT code projects the states on free atoms' orbitals, made orthogonal by Löwdin's method, and our own script averages over energy, so counts and shares are approximate.", "A shell's centre is the mean energy of the middle 80% of its filled states, over all its element's atoms, and its marks are the means around their 10% and 90% points. Its count includes its share of the bonds, so a formally empty shell has one too.", "Energies are from the valence-band top, and states are counted down to −12 eV. A shell may have gaps between its marks, so its centre is a mean and needn't be a level. Weight in a distant band can pull a mark far out, and the centre too.", "The U lowers the filled states of the shell that it acts on and raises the empty ones, so these figures depend on its size.", "The shares of the highest filled and the lowest empty state are means over any states that are degenerate with them. Those within 0.3 eV can differ, since a flatter band nearby can outweigh that state.", "The rest of the states lies in shells that aren't named, such as most elements' outer s, or in no orbital, as between the atoms. Most metals' empty p shells aren't projected on, so their neighbours' counts and shares take in part of that weight.", "The remaining notes are on the crystal's structure and ground state.", "In our tests on oxides, the gap in r²SCAN with a U missed measured ones by 0.5 eV on average, and was about as often too wide as too narrow.", "r²SCAN+U can choose the wrong magnetic order, or give one to a crystal that really has none."], "caution": "Some of these results are doubtful; see the notes after them.", "structure": {"cell": {"a": 6.983, "b": 7.675, "c": 7.635, "beta": 116.04}, "sites": [["Fe", "4c", 0.25, 0.25, 0], ["H", "8f", 0.0859, 0.033, 0.7073], ["S", "4e", 0, 0.4097, 0.25], ["O", "4e", 0, 0.8923, 0.25], ["O", "8f", 0.0158, 0.3014, 0.0986], ["O", "8f", 0.1925, 0.4759, 0.8383]], "relaxed_in": "r²SCAN+U (U = 2.5 eV on Fe)", "starting_structure": "a measured one from the Crystallography Open Database"}, "values": {"filled_shells": {"Fe 3d": {"electrons_per_atom": 6.2, "centre_eV": -3.09, "lower_mark_eV": -6.1, "upper_mark_eV": -0.2}, "H 1s": {"electrons_per_atom": 0.3, "centre_eV": -9.02, "lower_mark_eV": -10.3, "upper_mark_eV": -6.0}, "S 3p": {"electrons_per_atom": 1.2, "centre_eV": -7.77, "lower_mark_eV": -8.7, "upper_mark_eV": -4.6}, "O 2p": {"electrons_per_atom": 5.0, "centre_eV": -4.89, "lower_mark_eV": -9.0, "upper_mark_eV": -2.0}}, "shares_within_0.3_eV_of_the_valence_band_top_percent": {"Fe 3d": 94, "O 2p": 4, "the rest": 1}, "shares_within_0.3_eV_of_the_conduction_band_bottom_percent": {"Fe 3d": 95, "O 2p": 2, "S 3p": 1, "the rest": 2}, "shares_of_the_highest_filled_state_percent": {"Fe 3d": 94, "O 2p": 4, "the rest": 1}, "shares_of_the_lowest_empty_state_percent": {"Fe 3d": 95, "O 2p": 2, "S 3p": 1, "the rest": 2}}, "ground_state": {"method": "r²SCAN+U", "program": "our DFT code", "energy_above_hull_meV_per_atom": 0, "magnetic_order": "antiferromagnetic"}, "notes_on_the_results": {"notes": ["What a shell has below the lowest energy that is counted, as in the 2s bands of N, O and F, is left out, so its count can be short. That limit may run through a band here, so the marks and centres of H 1s may depend on it.", "The remaining notes are on the crystal's structure and ground state.", "The electrons with a U may settle in several states, and this is the lowest that a search found in this cell."]}, "run_times": {"this_property": ["Our DFT code, r²SCAN+U single point with density of states (36 atoms, 4×4×4 k-mesh, 576-point k-mesh for the density of states, spin-polarised): 96 s on 16 vCPUs (AMD EPYC)."]}}